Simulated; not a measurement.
{"formula": "Cd2OSe", "space_group": "I-42d", "property": "point defect", "of": {"defect": "O vacancy"}, "method": {"name": "r²SCAN supercell at one k-point, searched from several starting structures in PBEsol, relaxed in VASP, given its energies by single points in our DFT code, corrected for its size, and set against HSE06's band edges", "program": "VASP 6.6.1 for the supercells' structures, with our DFT code for their energies, our DFT code for the band edges and the permittivity, and pydefect 0.10.1 for the correction", "known_error": "Seven anion vacancies' levels were 0.6 eV from measured ones on average; formation energies were 0.5 eV off for Schottky and Frenkel pairs, nearly all in halides, and a like calculation of neutral oxygen vacancies was 0.8 eV off. All those tests but the oxygen vacancies' had VASP's energies for the supercells, and not our DFT code's. The cells weren't relaxed again in our DFT code, which would usually change the energies only slightly."}, "notes": ["The remaining notes are on the crystal's structure and ground state.", "The gap of an oxide of Zn, Cd, In or tetravalent Sn in r²SCAN is often half the real one."], "caution": "Some of these results are doubtful; see the notes after them.", "structure": {"cell": {"a": 5.609, "c": 10.962}, "sites": [["Cd", "8d", 0.1815, 0.25, 0.125], ["O", "4a", 0, 0, 0], ["Se", "4b", 0, 0, 0.5]], "relaxed_in": "r²SCAN", "starting_structure": "a calculated one from the Alexandria database"}, "values": {"host_band_gap_eV": 0.84, "stable_charges": [2, 1, 0], "further_charges_may_be_stable": true, "transition_levels": [{"charges": "+2/+1", "above_valence_band_eV": 0.8, "below_conduction_band_eV": 0.03, "kind": "shallow donor"}, {"charges": "+1/0", "above_valence_band_eV": 0.83, "below_conduction_band_eV": 0.01, "kind": "shallow donor"}], "formation_energy_with_fermi_level_at_valence_band_top_eV": {"+2": -1.25, "+1": -0.44, "0": 0.39}, "formation_energy_with_fermi_level_in_mid_gap_eV": -0.41, "growth_for_these_energies": {"favours_the_defect": "most", "chemical_potentials_from_elements_at_0_K_eV": {"O": -2.51}, "in_equilibrium_with": ["the phases into which the crystal would decompose, in its place", "elemental Cd", "solid CdO from the Materials Project"]}, "opposite_growth": {"chemical_potentials_from_elements_at_0_K_eV": {"O": -1.36}, "in_equilibrium_with": ["the phases into which the crystal would decompose, in its place", "solid CdSe from the Materials Project", "solid CdSeO₃ from the Materials Project"], "adds_to_formation_energy_eV": 1.16}}, "ground_state": {"method": "r²SCAN", "program": "our DFT code", "energy_above_hull_meV_per_atom": 84, "magnetic_order": "none"}, "notes_on_the_results": {"notes": ["Charges from +2 to 0 were calculated, in a supercell of 48 atoms whose images lie 10.4 Å apart. There, at one mean-value k-point, away from Γ, VASP relaxed seven defect structures with PBEsol, and then, with r²SCAN, the best at each charge that the defect held. A relaxation stops, often at its first step in the second functional, once it is predicted to gain under 4 meV more in the first or 8 meV in the second, and that gain is counted. One that runs out of steps may have up to 50 meV left. The size correction (after Kumagai and Oba) uses a static permittivity of 12.2 to 12.7 by axis, from our DFT code's perturbation theory with r²SCAN. That functional gives this crystal a direct gap of only 0.29 eV, so the permittivity is a rough one, from a coarse k-mesh that avoids the points of high symmetry.", "Aligned by the mean electrostatic potential, HSE06's valence-band top lies 0.36 eV below r²SCAN's, and its conduction-band bottom 0.19 eV above r²SCAN's, whose gap is 0.28 eV with the supercell's settings. Unless it is said below, a deep level stays put while those edges move, so its depth changes by that edge's shift.", "The formation energies and levels are from single points in our DFT code with r²SCAN, at the same k-point, on the structures that VASP relaxed: the perfect cell's and the defect's at charges of +2, +1 and 0. The elements' energies are our DFT code's too, as the chemical potentials are. The structures, the spins, the orbitals that decide which states count and the band masses are VASP's. So are r²SCAN's own gap and band edges above.", "The level (+2/+1) is shallow: no deeper state of its electron was found by a search that began in PBEsol, and a hydrogen-like model with a calculated band mass of 0.092 free-electron masses binds it by roughly 0.033 eV. The level (+1/0) is shallow: no deeper state of its electron was found by a search that began in PBEsol, and a hydrogen-like model with a calculated band mass of 0.092 free-electron masses binds it by under 0.01 eV.", "At a charge of +2, its 4 nearest Cd (at first 2.21 Å away) move about 0.7 Å outwards.", "At a charge of 0 it or the atoms near it can rearrange, but the best such structure that was found misses being stable by 0.10 eV where it comes nearest: its 4 nearest Cd (at first 2.21 Å away) move about 0.25 Å inwards.", "These energies put the crystal 84 meV per atom above its competing phases of other formulas, so it is taken as level with them, which narrows the chemical potentials' range or fixes them.", "No run was made at a negative charge, since the search stops where PBEsol shows no level of the defect's own for more electrons, so such a state isn't ruled out.", "O₂ is taken as no richer than at 1000 K and 1 bar, and all else is at 0 K. With the Fermi level less than 0.62 eV above the valence-band top its energy is below zero, so it would form until it had pushed the Fermi level back. No growth is in equilibrium with so unstable a crystal. Its own atoms' chemical potentials are on average 0.08 eV higher than those that are used, and one element's may be many times that, which would shift the formation energies, but not the levels."]}, "run_times": {"this_property": ["Our DFT code, r²SCAN single point, 5 runs: from 8 s (8 atoms, 75 k-points) to 52 s (47 atoms, 1 k-point, spin-polarised, charged cell) on 4 vCPUs (Intel Xeon), summing to 2.8 min.", "Our DFT code, HSE06 single point (8 atoms, 5×5×5 k-mesh): 34 s on 16 vCPUs (AMD EPYC).", "Our DFT code, HSE06 single point with band energies (8 atoms, 5×5×5 k-mesh, bands at 3 k-points): 47 s on 16 vCPUs (AMD EPYC).", "Our DFT code, r²SCAN single point with band energies (8 atoms, 5×5×5 k-mesh, bands at 4 k-points): 7 s on 4 vCPUs (AMD EPYC).", "Our DFT code, r²SCAN DFPT permittivity and Born charges with their ground state (8 atoms, 75 k-points): 7.1 min on 4 vCPUs (Intel Xeon 6975P-C).", "Our DFT code, r²SCAN DFPT Γ-point phonons with their ground state (8 atoms, 75 k-points): 57 min on 4 vCPUs (Intel Xeon Platinum 8375C).", "pydefect, finite-size charge corrections, 6 runs: 2 to 3 s each on 4 vCPUs, summing to 15 s.", "Its runs, timed or not, include those on the perfect crystal, and any on an element, but not those behind its hull of competing phases."]}}